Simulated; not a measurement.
{"title": "Diffusion of Li through RuTi, by Ti vacancies", "series": ["Guests in RuTi, on the Ti site", "Li in intermetallic compounds, on a host atom's site"], "method": "Plane-wave PAW DFT in our DFT code, in a neutral periodic cell of the ideal crystal, of fixed size, at 0 K, with no zero-point energy or spin–orbit coupling. The learned potential PET-OMat-S 1.0 proposed starting structures, and gives none of the values. r²SCAN relaxed them with quicker settings: a 2×2×2 k-mesh, a smearing of 0.2 eV, coarser grids, larger cores for a host's late metals, and plane waves that fade out around 390 eV. r²SCAN's energies are single points at those structures, on a 5×5×5 mesh (interpolated from a coarser one) with that cutoff at 450 eV and a search for lower electronic and magnetic states, and are extrapolated from a smearing of 0.1 eV to none. PBEsol, RPBE and optB86b-vdW gave single points on the coarse mesh, with spin only where r²SCAN has moments and with those structures stretched to each one's own lattice, and take r²SCAN's correction for the mesh.", "search": "The potential found 13 forms and tried 43 paths between them. r²SCAN then made 18 relaxations, screened the saddles that could matter by single points, and made 10 climbing-image elastic bands, from bent starts. No saddle's vibrations were calculated. The search allows one vacancy, within 5.6 Å of the guest, and at most one host atom on a wrong site, so it leaves out clusters of vacancies. This is diffusion through the perfect lattice, while in a real film grain boundaries are often much faster.", "definitions": "The migration barrier is the highest saddle of the lowest path found on which the guest can travel without end, over the defect's lowest form. The pair has to travel as a whole, so the vacancy must also get round the guest, or leave it and come back. A binding energy is positive where the two attract. The activation energies are the highest saddle over the lone guest on its site, with and without the cost of making the vacancy, and hold at low temperature while few guests are paired. But where a vacancy costs less than the binding energy, most guests on these sites are paired in equilibrium, so the one with equilibrium vacancies counts from the pair, and equals the migration barrier. Clusters aren't allowed for. A guest that prefers another sort of site has to pay that difference too. A removed host atom goes to a reservoir at either of two limits. Each is where the host meets that pure element (hexagonal close-packed Ru; hexagonal close-packed Ti) or, if that comes first, where the other element's vacancies cost nothing. Each method has its own limits, which are named as in r²SCAN. These are outer bounds, which ignore antisites, the host's other compounds and any that the guest would form. A relaxation volume is by how much the defect would swell a free crystal, and directions are on the conventional cell's three axes.", "known_errors": "Against measurements, the main method's activation energies with equilibrium vacancies, taken at a pure element's chemical potential or midway between the two and not at these records' narrower limits, were 51% off on average (2.25 eV, and at worst 101% too high, for Mo in MoSi₂) for 10 cases in TiC, ZrC, NbC, NiAl, MoSi₂, TiSi₂, CoSi₂ and TiN, and 9 were too high. That misses our mark for the values. The other functionals erred alike. The cell's size and the search's limits explain a part. The rest, which wasn't tested, is probably that real samples are off stoichiometry, and diffuse by clusters of defects or along boundaries. So diffusion in a real film may be many decades faster. The barrier wasn't checked apart from the other terms. In tests, a final mesh 1.6 times as dense moved 9 barriers by 0.01 eV on average (0.4% of their size, and 0.03 eV at most), and 21 vacancies' formation energies by 0.03 eV on average (1.4% of their size, and 0.13 eV at most). Cells of twice the size moved 14 barriers by 0.09 eV on average (3.0% of their size, and 0.39 eV at most), and 12 vacancies' formation energies by 0.07 eV on average (2.3% of their size, and 0.29 eV at most). VASP in our DFT code's place moved 7 barriers by 0.01 eV on average (0.3% of their size, and 0.02 eV at most), and 4 vacancies' formation energies by 0.01 eV on average (0.3% of their size, and 0.02 eV at most). The search can miss a lower path or form. Of 53 routes that a test searched again, twice as hard and with other potentials, 4 ended with a saddle or a resting form over 0.1 eV lower, and 2 with one that much higher, by up to 23% of the barrier. Binding energies are less sure in proportion. The denser mesh moved 7 of them by 0.03 eV on average (9% of their size, and 0.06 eV at most), and the larger cells moved 10 by 0.04 eV (10%, and 0.14 eV at most).", "doubts": ["Some of these results are doubtful; see the notes after them."], "host": {"name": "RuTi", "structure": "CsCl type", "space_group": "Pm-3m (221)", "r²SCAN lattice constants, Å": [3.066, 3.066, 3.066], "r²SCAN bulk modulus, GPa": 229, "supercell": "108 sites, at least 13.01 Å from their images", "formation energy, eV per atom": {"r²SCAN": -0.85, "PBEsol": -0.75, "RPBE": -0.74, "optB86b-vdW": -0.76}, "r²SCAN mean Bader charges, e": {"Ru": -1.45, "Ti": 1.45}, "r²SCAN chemical potentials, in eV from the pure elements'": {"Ru-rich": {"Ru": 0.0, "Ti": -1.7}, "Ti-rich": {"Ru": -1.7, "Ti": 0.0}}}, "values": {"migration barrier, eV": {"r²SCAN": 2.67, "PBEsol": 2.68, "RPBE": 2.46, "optB86b-vdW": 2.61}, "vacancy's formation energy, eV": {"against pure Ti": {"r²SCAN": 3.86, "PBEsol": 3.66, "RPBE": 3.38, "optB86b-vdW": 3.44}, "Ru-rich": {"r²SCAN": 2.16, "PBEsol": 2.15, "RPBE": 1.9, "optB86b-vdW": 1.91}, "Ti-rich": {"r²SCAN": 3.86, "PBEsol": 3.66, "RPBE": 3.38, "optB86b-vdW": 3.44}}, "activation energy with equilibrium vacancies, eV": {"Ru-rich": {"r²SCAN": 5.19, "PBEsol": 5.37, "RPBE": 4.77, "optB86b-vdW": 5.04}, "Ti-rich": {"r²SCAN": 6.89, "PBEsol": 6.88, "RPBE": 6.25, "optB86b-vdW": 6.57}}, "binding energy of the lowest pair, eV": {"r²SCAN": -0.36, "PBEsol": -0.54, "RPBE": -0.42, "optB86b-vdW": -0.52}, "activation energy at a fixed concentration of vacancies, eV": {"r²SCAN": 3.03, "PBEsol": 3.22, "RPBE": 2.87, "optB86b-vdW": 3.13}, "r²SCAN binding energy of a pair 5.31 Å apart, eV": -0.37, "the path's highest hop that moves the guest": {"in which": "the guest moves 2.99 Å", "its top over the lowest pair, eV": {"r²SCAN": 1.45, "PBEsol": 1.55, "RPBE": 1.4, "optB86b-vdW": 1.51}}, "directions": "That barrier is for travel in all three dimensions.", "agreement": "r²SCAN, PBEsol, RPBE and optB86b-vdW put the migration barrier from 2.46 to 2.68 eV, a spread of 8% of r²SCAN's value."}, "rates": {"about": "Each is log₁₀ of a rate in s⁻¹, as ν exp(−E/kT) with that functional's energy. ν is 5.7 THz, the frequency in a sine-shaped well of the limiting hop's r²SCAN height, length and mass. That leaves out the entropy and the number of equivalent hops, which can add two or more decades, and an error of 0.1 eV is 0.75 decades at 400 °C.", "one pair's passages over the highest saddle": {"100 °C": {"r²SCAN": -23.3, "PBEsol": -23.4, "RPBE": -20.4, "optB86b-vdW": -22.5}, "400 °C": {"r²SCAN": -7.2, "PBEsol": -7.3, "RPBE": -5.6, "optB86b-vdW": -6.8}, "800 °C": {"r²SCAN": 0.2, "PBEsol": 0.2, "RPBE": 1.2, "optB86b-vdW": 0.5}}}, "the lowest form, in r²SCAN": {"form": "The guest is on a site of Ti, 0.0 Å from its centre. Empty site: Ti (4.3 Å from the guest).", "guest's nearest atoms' distances, Å": {"Ru": [2.68, 2.68, 2.69, 2.69, 2.69, 2.69, 2.69, 2.69], "Ti": [2.98, 2.98, 3.0, 3.0, 3.0, 3.0]}, "guest's Bader charge, e": 0.84, "guest's Bader volume, Å³": 2.9, "guest's moment, μB": 0.0, "relaxation volume, Å³": -9.5, "atoms around the guest (x y z from it, Å)": "Ru 1.54 1.57 1.54; Ru 1.54 -1.57 1.54; Ru -1.56 1.55 -1.55; Ru -1.56 -1.55 -1.55; Ru 1.56 1.55 -1.55; Ru 1.56 -1.55 -1.55; Ru -1.56 1.55 1.56; Ru -1.56 -1.55 1.56; Ti 0.01 2.98 0.01; Ti 0.01 -2.98 0.01; Ti 0.00 0.00 -3.00; Ti -3.00 0.00 0.00; Ti 3.00 0.00 0.10; Ti 0.09 0.00 3.00"}, "the highest saddle, in r²SCAN": {"on a hop in which": "an atom of Ti moves 2.86 Å", "that atom's nearest atoms' distances, Å": {"Ru": [2.34, 2.34, 2.38, 2.39]}, "guest's nearest atoms' distances, Å": {"Ru": [2.68, 2.68, 2.68, 2.68, 2.71, 2.71, 2.71, 2.71], "Ti": [2.97, 3.01, 3.02, 3.03, 3.03, 3.37]}, "guest's Bader charge, e": 0.84, "guest's Bader volume, Å³": 3.0, "guest's moment, μB": 0.0, "relaxation volume, Å³": -3.5, "atoms around the guest (x y z from it, Å)": "Ru 1.38 -1.69 1.55; Ru 1.39 1.69 1.55; Ru 1.52 -1.58 -1.55; Ru 1.52 1.58 -1.55; Ru -1.59 1.55 -1.55; Ru -1.59 -1.55 -1.55; Ru -1.60 -1.55 1.56; Ru -1.60 1.55 1.56; Ti 0.00 0.00 -2.97; Ti 0.03 0.00 3.01; Ti -3.02 0.00 0.00; Ti -0.05 3.02 -0.02; Ti -0.05 -3.03 -0.02; Ti 3.01 0.00 1.53"}, "path": {"about": "Energies here are r²SCAN's with the quicker settings, over form A, which is the lowest with the final ones. These hops can be repeated without end, and each round advances the guest by 2.17 Å along [1 0 -1] on average.", "forms": {"A": {"energy, eV": 0.0, "form": "The guest is on a site of Ti, 0.0 Å from its centre. Empty site: Ti (4.3 Å from the guest)."}, "B": {"energy, eV": 0.19, "form": "The guest is on a site of Ti, 0.04 Å from its centre. Empty site: Ti (3.0 Å from the guest)."}}, "hops": [{"from": "A", "to": "B", "in which": "an atom of Ti moves 2.86 Å", "top, eV": 2.66}, {"from": "B", "to": "B", "in which": "the guest moves 2.99 Å", "top, eV": 1.43}, {"from": "B", "to": "A", "in which": "an atom of Ti moves 2.86 Å", "top, eV": 2.66}]}, "notes_on_the_results": {"doubts": ["In r²SCAN the guest and a vacancy on the Ti sites still repel by 0.37 eV when 5.31 Å apart. If that comes from the cell's size, that site's solution, binding and activation energies are off by up to as much.", "A host atom's hop limits the path, and atoms can take wrong sites well under its top. Cycles with two host atoms on wrong sites weren't tried, so the barrier is an upper bound."]}, "run_times": ["r²SCAN relaxation of the perfect supercell, in our DFT code (108 atoms): 68 s on 16 vCPUs (AMD EPYC).", "r²SCAN single points at the full cutoff, on the fine mesh with a search for lower electronic states, and on the coarse mesh, in our DFT code, 2 runs (107 to 108 atoms): 961 to 984 s each on 16 vCPUs (AMD EPYC).", "single points in PBEsol, RPBE, optB86b-vdW, in our DFT code, 2 runs (107 to 108 atoms): 192 to 217 s each on 8 vCPUs (AMD EPYC).", "relaxations of a reference crystal or molecule in each functional, in our DFT code, 8 runs (2 atoms): 6 to 16 s each on 8 vCPUs (AMD EPYC, Intel Xeon).", "a search for forms and paths with the learned potential PET-OMat-S 1.0, which only proposes structures (107 atoms): 435 s on 8 vCPUs (AMD EPYC).", "a stretch of the search for the lowest path, which is many r²SCAN relaxations and elastic bands, in our DFT code (107 atoms): 308 s on one H100.", "r²SCAN single points at the full cutoff, on the fine mesh with a search for lower electronic states, and on the coarse mesh, in our DFT code, 5 runs (107 to 108 atoms): 41 to 45 s each on one H100.", "single points in PBEsol, RPBE, optB86b-vdW, in our DFT code, 2 runs (107 to 108 atoms): 20 to 30 s each on one H100.", "a search for single sites' forms with the learned potential PET-OMat-S 1.0, which only proposes structures, 2 runs (107 to 108 atoms): 32 to 243 s each on 4 vCPUs (AMD EPYC, Intel Xeon).", "r²SCAN relaxations of one site, in our DFT code, 2 runs (107 to 108 atoms): 90 to 157 s each on 8 vCPUs (AMD EPYC, AMD EPYC 9755)."]}